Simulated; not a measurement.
{"material": "amorphous La₆₁Al₂₉Ba₁₀ oxide", "nominal_atomic_percent": {"Al": 11.84, "Ba": 4.08, "La": 24.9, "O": 59.18}, "how_its_cells_were_made": "The learned potential PET-MAD-S 1.6 cooled 6 melts of about 99 atoms (starting temperature 3600 to 4400 K) at 80 to 97 K/ps, with its pressure corrected to DFT's, to 45% of their starting temperature, and then to 300 K in a few ps. VASP, in r²SCAN+rVV10 without spin, then relaxed each glass's atoms and volume at 0 K. Springs kept the hot anions from pairing. So fast a quench leaves more disorder than a real glass has, and the composition may really crystallise or unmix.", "cell": "Number 3 of 6. One cell's values scatter about the glass's.", "atoms_in_the_cell": {"Al": 12, "Ba": 4, "La": 24, "O": 58}, "structure": {"method": "A learned potential's quench, last relaxed in r²SCAN+rVV10 by our DFT code.", "cubic_cell_side_angstrom": 11.576, "positions_angstrom": {"Al": [[0.54, 4.35, 1.61], [0.19, 1.45, 1.71], [7.13, 9.2, 4.5], [7.21, 4.21, 5.71], [4.3, 6.9, 9.29], [2.91, 0.98, 8.24], [5.39, 1.5, 6.83], [7.43, 10.75, 6.94], [8.18, 5.42, 10.05], [9.66, 1.25, 10.95], [6.72, 0.65, 11.42], [3.22, 3.57, 3.31]], "Ba": [[4.92, 10.37, 2.54], [8.35, 3.89, 1.29], [1.06, 3.57, 9.87], [6.05, 2.05, 3.61]], "La": [[9.02, 9.16, 9.36], [8.74, 10.39, 1.32], [2.37, 1.05, 4.84], [5.16, 10.33, 9.48], [6.8, 7.02, 7.24], [5.31, 6.47, 3.64], [10.5, 9.04, 6.09], [5.57, 3.41, 9.7], [10.36, 5.1, 7.48], [1.17, 7.64, 8.49], [3.37, 5.22, 0.71], [8.42, 1.97, 8.19], [0.46, 10.64, 10.82], [9.07, 6.32, 4.04], [1.14, 6.53, 4.23], [2.89, 8.35, 0.34], [3.42, 9.13, 5.98], [6.82, 7.36, 0.36], [11.36, 0.46, 7.54], [10.9, 7.23, 0.74], [0.68, 9.96, 3.17], [3.21, 1.25, 0.34], [3.45, 4.97, 6.68], [10.37, 3.04, 4.49]], "O": [[6.72, 0.67, 1.59], [7.25, 9.19, 2.74], [4.64, 7.27, 1.49], [5.06, 5.48, 8.55], [2.95, 6.54, 10.31], [4.64, 4.39, 2.67], [7.82, 6.98, 9.33], [4.68, 0.92, 5.37], [3.43, 1.91, 2.71], [0.88, 2.8, 0.85], [1.55, 7.91, 2.26], [3.65, 3.46, 10.94], [10.96, 5.15, 5.24], [10.53, 1.91, 9.59], [3.32, 6.59, 5.02], [5.79, 5.25, 5.63], [10.63, 4.77, 2.44], [3.65, 10.44, 0.02], [2.96, 3.46, 5.02], [3.67, 7.71, 7.86], [1.73, 1.55, 7.06], [10.1, 2.59, 6.73], [0.27, 1.64, 3.44], [10.91, 9.69, 1.34], [7.03, 10.53, 10.99], [1.21, 5.36, 7.85], [8.88, 8.42, 0.05], [10.76, 7.97, 3.92], [5.16, 8.08, 10.26], [1.19, 8.23, 6.05], [11.52, 9.92, 8.54], [5.47, 8.64, 4.82], [6.65, 2.76, 6.56], [0.96, 5.47, 0.35], [0.05, 10.99, 5.43], [6.95, 9.33, 7.88], [6.73, 5.03, 11.08], [1.23, 0.1, 1.28], [10.1, 1.37, 1.09], [3.51, 10.94, 7.83], [8.04, 3.7, 4.21], [4.23, 2.21, 8.0], [0.73, 8.35, 10.78], [8.25, 4.17, 8.83], [8.15, 8.06, 5.37], [7.96, 1.77, 10.77], [9.76, 11.09, 10.69], [1.92, 4.59, 2.69], [10.38, 7.42, 7.85], [8.34, 5.43, 6.29], [6.45, 0.42, 7.75], [5.26, 1.13, 10.61], [2.84, 10.38, 4.02], [7.47, 6.18, 2.38], [7.38, 10.78, 5.2], [9.52, 5.52, 11.16], [2.02, 0.95, 9.79], [9.07, 11.07, 7.51]]}}, "density": {"method": "The volume that VASP's r²SCAN+rVV10 gave after the learned potential's quench.", "known_error": "It was 4% from the measured density (root mean square) in 45 oxide glasses and dense films.", "g_per_cm3": 5.5}, "thermal_conductivity": {"method": "Calculated by the harmonic theory of Allen and Feldman, in r²SCAN+rVV10 without spin, by our plane-wave PAW DFT code. That relaxed the cell's atoms again at its volume, to 0.003 eV/Å, and found its force constants by perturbation theory, at 500 eV and Γ. They were interpolated to 4×4×4 wavevectors, with the long-ranged forces of the Born charges. A mode's diffusivity sums its couplings to the others by the heat flux, and we gave that sum's delta function a Gaussian's standard deviation of 0.91 meV, which is four spacings of the lower half of the modes. The modes have Bose–Einstein statistics, and the structure is frozen at every temperature. Anharmonicity, the long free paths of sound waves, any electrons' heat and a film's interfaces are left out.", "known_error": "It usually reads low, and it failed its check on films. For about 55 bulk oxide glasses at room temperature, it gave a median 0.8 of the measured value, and 0.65 to 1.1 for eight in ten. About a quarter of those were measured as diffusivities, which we multiplied by our own heat capacities. For 19 oxide and nitride films the median was 0.8 too, but that range was 0.5 to 1.6, and it predicted the changes between one laboratory's films no better than assuming none. In–Zn and In–Ga–Zn oxides read 0.45 to 0.75, and no oxide of Hf or Zr could be checked. Other temperatures are nearly unchecked, and the cold values can be much lower still, as Si₃N₄'s was at 100 K.", "cautions": ["Some of these results are doubtful; see the notes after them."], "at_300_k_w_per_m_k": 0.716, "along_x_y_and_z_at_300_k_w_per_m_k": [0.725, 0.712, 0.712], "by_temperature_w_per_m_k": {"100 K": 0.405, "150 K": 0.535, "200 K": 0.621, "250 K": 0.678, "300 K": 0.716, "400 K": 0.763, "500 K": 0.788, "600 K": 0.802}, "notes_on_the_results": {"cautions": ["In this cell, some interpolated modes away from Γ are imaginary, and are left out."]}}, "dielectric_response": {"method": "Perturbation theory in r²SCAN+rVV10 by our DFT code, on a shifted 2×2×2 mesh, with the ions' part from the harmonic modes at Γ. One soft mode can dominate that part in a cell.", "known_error": "These weren't themselves checked against measurements. In 356 oxide cells both constants were a median 2% above those of a method in VASP, whose static constant erred by about 25% against measured oxides. That one was 1.6 to 1.8 times too high for five of nine films with much La or Zr, and only 0.4 to 0.6 of the four highest measured constants, those of Nb₂O₅, SrTa₂O₆, LaLuO₃ and a bismuth borate.", "electronic_dielectric_constant": 3.82, "static_dielectric_constant": 20.8, "mean_born_charges_e": {"Al": 2.57, "Ba": 2.71, "La": 4.01, "O": -2.38}}, "run_times": ["r²SCAN+rVV10 relaxation, perturbation theory with a field and Allen–Feldman sums in our DFT code (98 atoms): 623 s on 16 vCPUs (AMD EPYC)."]}